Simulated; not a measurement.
{"material": "amorphous Mg₀.₈Sc₀.₂O₁.₁ on GaN", "family": "amorphous insulators on GaN and silicon carbide", "design": {"channel": "GaN", "host": "Mg", "guest": "Sc", "share": 0.2, "nitrogen": 0}, "what": "one cell of amorphous Mg₀.₈Sc₀.₂O₁.₁", "formula": "Mg48Sc12O66", "method": "Quenched from the melt with the learned potential PET-MAD, which also gave the vibrations, and relaxed with its cell in r²SCAN (our DFT code). The gap with vibrations is from one snapshot, so its difference from the gap at rest is noisy. A gap is at Γ. It passes over one filled level for every 20 anions, and up to as many empty ones that are spread over fewer than ten atoms. The optical permittivity is from r²SCAN in VASP.", "check_against_measurements": {"summary": "Barriers for holes were compared with 18 photoemission values from three groups, mostly of simple oxides on GaN. A change of insulator within one group's values was 0.63 eV off, against 1.03 eV for predicting no change, but among the metal oxides alone it was hardly better than predicting no change. Barriers for electrons failed the same check (1.6 eV off, no better than no change), and oxynitrides, the interface's own dipole and the other properties are unchecked.", "properties": {"barrier for holes": {"bar": "missed, with an error in a change of 0.63 eV, where 0.5 was allowed and predicting no change gives 1.03", "least_change_taken_as_resolved": "0.65 eV"}}, "failed": {"barrier for electrons": "an error in a change of 1.63 eV, against a bar of 0.50 and 1.60 for predicting no change"}}, "known_limit": "Against 12 measured cases on GaN and SiC, ten of this method's conduction edges were within about 0.8 eV, as often high as low. MgO's was about 3 eV too low, and that of an oxide of Al and Ti 1.5 eV too high. So a change in the barrier for electrons between insulators was no better than predicting none.", "caveats": ["By our own rule, a cell is partly crystallised if its cations' strongest Bragg peak is over half a perfect crystal's. Glassy ones have 0.15 to 0.4 of it, and some lie between.", "The hybrid's gaps of these glasses can miss those of real films by about 2 eV either way. Silica's is 9.9 eV against a measured 8.9 (Afanas'ev and Stesmans, 2000), and MgO's barriers on GaN are 2.3 eV for holes and 0.1 for electrons, against a measured 1.2 and 2.8 (Supardan and colleagues, 2019)."], "quench_ps": 14.1, "partly_crystallised": false, "density_g_cm3": 3.124, "optical_permittivity_zz": 3.195, "gap_ev": {"r2scan": 3.734, "hse06": 4.685, "dielectric_dependent_pbe0": 6.002, "dielectric_dependent_pbe0_with_vibrations": 5.848}, "cations": {"Mg": {"anions_around": 4.667, "median_bond_angstrom": 2.03}, "Sc": {"anions_around": 5.583, "median_bond_angstrom": 2.114}}, "largest_force_left_ev_angstrom": 0.015, "structure_from_learned_potential": {"lattice_angstrom": [[11.354, 0.0, 0.0], [0.0, 11.354, 0.0], [0.0, 0.0, 11.354]], "sites_fractional": [["Mg", 0.0923, 0.6715, 0.6405], ["O", 0.9052, 0.4281, 0.3205], ["O", 0.5238, 0.3997, 0.5253], ["O", 0.308, 0.4357, 0.8465], ["O", 0.967, 0.6024, 0.0611], ["Mg", 0.2558, 0.856, 0.0581], ["Sc", 0.6037, 0.4973, 0.6583], ["Mg", 0.1995, 0.6127, 0.2939], ["O", 0.7955, 0.7408, 0.2059], ["Mg", 0.3153, 0.3669, 0.2917], ["Mg", 0.3055, 0.0985, 0.0204], ["O", 0.5651, 0.3198, 0.024], ["O", 0.5316, 0.026, 0.8045], ["Mg", 0.8268, 0.1181, 0.5352], ["O", 0.7265, 0.4987, 0.1096], ["Mg", 0.8013, 0.6216, 0.552], ["Mg", 0.4377, 0.7607, 0.3191], ["O", 0.7668, 0.9865, 0.6393], ["Mg", 0.4799, 0.3987, 0.893], ["Mg", 0.0139, 0.75, 0.4101], ["Mg", 0.6538, 0.6989, 0.8222], ["Mg", 0.9077, 0.2626, 0.2813], ["O", 0.4829, 0.7748, 0.8095], ["Sc", 0.5281, 0.5273, 0.3782], ["Mg", 0.6335, 0.7456, 0.1285], ["O", 0.0186, 0.877, 0.2868], ["O", 0.6655, 0.8114, 0.9662], ["Mg", 0.3634, 0.6512, 0.1151], ["Mg", 0.1628, 0.9735, 0.6163], ["O", 0.7109, 0.545, 0.4164], ["Mg", 0.2343, 0.9029, 0.3171], ["O", 0.0643, 0.2621, 0.5077], ["Sc", 0.3018, 0.5953, 0.5194], ["O", 0.3261, 0.1974, 0.6405], ["O", 0.0314, 0.1444, 0.2588], ["O", 0.2833, 0.7148, 0.9473], ["O", 0.4181, 0.9335, 0.3604], ["Mg", 0.755, 0.3167, 0.7718], ["Mg", 0.0497, 0.4414, 0.4588], ["Sc", 0.4836, 0.775, 0.6226], ["Sc", 0.1102, 0.6541, 0.9685], ["O", 0.88, 0.7801, 0.5244], ["Sc", 0.5509, 0.1693, 0.9093], ["Mg", 0.9099, 0.5309, 0.7546], ["Mg", 0.2412, 0.2513, 0.7905], ["O", 0.343, 0.2326, 0.4067], ["O", 0.9662, 0.5579, 0.5801], ["O", 0.9522, 0.1481, 0.8943], ["O", 0.3427, 0.5279, 0.3575], ["O", 0.0758, 0.5937, 0.802], ["O", 0.7686, 0.4521, 0.6464], ["O", 0.7268, 0.1698, 0.9082], ["Mg", 0.1757, 0.4699, 0.7419], ["Mg", 0.0667, 0.1094, 0.4223], ["O", 0.9059, 0.9336, 0.831], ["O", 0.4876, 0.073, 0.0483], ["O", 0.0246, 0.6304, 0.2889], ["O", 0.3682, 0.1959, 0.8852], ["Sc", 0.3921, 0.6114, 0.853], ["O", 0.9888, 0.0327, 0.5671], ["Mg", 0.2639, 0.4173, 0.0294], ["O", 0.1981, 0.5615, 0.1117], ["Mg", 0.7387, 0.871, 0.5054], ["Mg", 0.5559, 0.4768, 0.1269], ["Mg", 0.4841, 0.2641, 0.6322], ["O", 0.8239, 0.6658, 0.8501], ["Mg", 0.2334, 0.296, 0.5246], ["Sc", 0.0399, 0.4791, 0.1838], ["O", 0.3412, 0.9335, 0.6439], ["Mg", 0.4407, 0.9895, 0.1946], ["O", 0.4258, 0.5218, 0.0217], ["O", 0.576, 0.8925, 0.538], ["O", 0.5122, 0.3774, 0.2689], ["O", 0.1465, 0.4104, 0.3076], ["O", 0.0824, 0.3564, 0.0568], ["O", 0.2075, 0.4579, 0.5734], ["O", 0.3093, 0.9461, 0.9098], ["Mg", 0.352, 0.0541, 0.7731], ["O", 0.5325, 0.6342, 0.2282], ["Mg", 0.5983, 0.0178, 0.6513], ["Mg", 0.7391, 0.3332, 0.0354], ["Mg", 0.8393, 0.8328, 0.9534], ["Mg", 0.5711, 0.0027, 0.4039], ["O", 0.4614, 0.677, 0.4764], ["O", 0.0898, 0.3281, 0.7725], ["O", 0.8804, 0.9572, 0.0916], ["Mg", 0.982, 0.7438, 0.1655], ["Mg", 0.8257, 0.5564, 0.9823], ["O", 0.3109, 0.2763, 0.1349], ["Mg", 0.1428, 0.2247, 0.1522], ["O", 0.5555, 0.5443, 0.8222], ["O", 0.6475, 0.675, 0.6422], ["Mg", 0.2769, 0.8202, 0.782], ["O", 0.2658, 0.9908, 0.1695], ["O", 0.2007, 0.0096, 0.4511], ["O", 0.8459, 0.4046, 0.8961], ["Mg", 0.8227, 0.0836, 0.7902], ["Mg", 0.8437, 0.1097, 0.0264], ["O", 0.7837, 0.2283, 0.4081], ["Mg", 0.021, 0.2053, 0.6701], ["O", 0.2832, 0.7532, 0.2367], ["O", 0.0807, 0.8234, 0.0312], ["Mg", 0.9972, 0.3123, 0.9154], ["O", 0.155, 0.0875, 0.7534], ["Sc", 0.3574, 0.0696, 0.4946], ["Mg", 0.7173, 0.1358, 0.2764], ["Sc", 0.505, 0.8986, 0.9426], ["Mg", 0.0548, 0.9948, 0.1564], ["Sc", 0.9312, 0.8923, 0.6619], ["Sc", 0.0678, 0.0163, 0.8904], ["O", 0.8466, 0.2116, 0.676], ["Mg", 0.7974, 0.5672, 0.2614], ["O", 0.5752, 0.313, 0.7659], ["O", 0.473, 0.8328, 0.1105], ["Mg", 0.5184, 0.2589, 0.3989], ["Mg", 0.4833, 0.2354, 0.1526], ["O", 0.3174, 0.6636, 0.6903], ["O", 0.7404, 0.9801, 0.3648], ["O", 0.5475, 0.1263, 0.2782], ["Mg", 0.7889, 0.3929, 0.4642], ["O", 0.7998, 0.2184, 0.1508], ["O", 0.5387, 0.1306, 0.5298], ["O", 0.1014, 0.8363, 0.7012], ["O", 0.1678, 0.697, 0.4758], ["O", 0.1297, 0.0983, 0.0294], ["Mg", 0.8421, 0.9013, 0.2518]]}, "structure_after_r2scan": {"lattice_angstrom": [[11.641, -0.076, 0.06], [-0.076, 11.356, -0.024], [0.06, -0.024, 11.107]], "sites_fractional": [["Mg", 0.0932, 0.6662, 0.6372], ["O", 0.9068, 0.4289, 0.3193], ["O", 0.5105, 0.4055, 0.528], ["O", 0.3059, 0.434, 0.8401], ["O", 0.9699, 0.6014, 0.0565], ["Mg", 0.2566, 0.8554, 0.0651], ["Sc", 0.6037, 0.4913, 0.6582], ["Mg", 0.1975, 0.625, 0.2932], ["O", 0.7987, 0.7369, 0.2042], ["Mg", 0.3121, 0.3684, 0.2879], ["Mg", 0.3071, 0.1005, 0.027], ["O", 0.5685, 0.3217, 0.0224], ["O", 0.5338, 0.0238, 0.8085], ["Mg", 0.8331, 0.122, 0.5372], ["O", 0.7272, 0.4964, 0.1076], ["Mg", 0.7951, 0.6239, 0.5501], ["Mg", 0.4471, 0.7732, 0.3029], ["O", 0.7659, 0.9922, 0.6375], ["Mg", 0.4713, 0.389, 0.8926], ["Mg", 0.0107, 0.7474, 0.4131], ["Mg", 0.6496, 0.6951, 0.8238], ["Mg", 0.9098, 0.2606, 0.2832], ["O", 0.483, 0.7736, 0.8146], ["Sc", 0.5245, 0.5321, 0.3733], ["Mg", 0.6405, 0.7483, 0.1324], ["O", 0.0108, 0.8747, 0.2887], ["O", 0.6651, 0.8088, 0.9651], ["Mg", 0.3567, 0.6344, 0.1199], ["Mg", 0.1657, 0.9654, 0.6237], ["O", 0.7056, 0.5402, 0.4133], ["Mg", 0.2448, 0.9034, 0.3236], ["O", 0.0651, 0.2623, 0.5068], ["Sc", 0.3026, 0.6, 0.5139], ["O", 0.3185, 0.2003, 0.6404], ["O", 0.0274, 0.1408, 0.2602], ["O", 0.2874, 0.7111, 0.9503], ["O", 0.4159, 0.941, 0.3696], ["Mg", 0.7555, 0.3167, 0.7697], ["Mg", 0.0491, 0.4401, 0.4558], ["Sc", 0.4903, 0.7697, 0.6201], ["Sc", 0.1134, 0.6555, 0.9668], ["O", 0.8694, 0.7821, 0.5172], ["Sc", 0.5557, 0.1704, 0.909], ["Mg", 0.9081, 0.5313, 0.7505], ["Mg", 0.238, 0.2425, 0.7949], ["O", 0.3397, 0.2349, 0.4045], ["O", 0.9617, 0.5639, 0.5728], ["O", 0.9527, 0.145, 0.8992], ["O", 0.3371, 0.5325, 0.3459], ["O", 0.076, 0.5884, 0.8005], ["O", 0.767, 0.4526, 0.6441], ["O", 0.7284, 0.1706, 0.9091], ["Mg", 0.1737, 0.4642, 0.7409], ["Mg", 0.0686, 0.1071, 0.4246], ["O", 0.9029, 0.9318, 0.8286], ["O", 0.4878, 0.0813, 0.0511], ["O", 0.0293, 0.6299, 0.2875], ["O", 0.3744, 0.2005, 0.8829], ["Sc", 0.392, 0.6045, 0.8524], ["O", 0.9881, 0.0366, 0.5707], ["Mg", 0.2587, 0.4135, 0.0261], ["O", 0.1952, 0.56, 0.1103], ["Mg", 0.7356, 0.8771, 0.5024], ["Mg", 0.5578, 0.4777, 0.1199], ["Mg", 0.4735, 0.2668, 0.637], ["O", 0.8191, 0.6633, 0.8453], ["Mg", 0.2295, 0.2996, 0.5223], ["Sc", 0.0419, 0.4776, 0.1824], ["O", 0.3396, 0.9342, 0.6496], ["Mg", 0.4431, 0.0024, 0.2023], ["O", 0.4191, 0.5104, 0.0226], ["O", 0.5775, 0.8946, 0.5409], ["O", 0.506, 0.3815, 0.2669], ["O", 0.1431, 0.3958, 0.3013], ["O", 0.0831, 0.354, 0.0535], ["O", 0.2003, 0.4655, 0.5674], ["O", 0.3274, 0.9427, 0.9213], ["Mg", 0.3562, 0.0521, 0.7801], ["O", 0.5322, 0.6327, 0.2178], ["Mg", 0.6013, 0.0231, 0.6532], ["Mg", 0.7392, 0.3311, 0.0344], ["Mg", 0.8333, 0.8301, 0.9486], ["Mg", 0.5681, 0.0079, 0.4076], ["O", 0.4601, 0.6821, 0.4653], ["O", 0.0937, 0.3206, 0.7723], ["O", 0.8828, 0.9535, 0.0875], ["Mg", 0.9794, 0.743, 0.1643], ["Mg", 0.8288, 0.5555, 0.9813], ["O", 0.3092, 0.2742, 0.1302], ["Mg", 0.1412, 0.2265, 0.157], ["O", 0.5508, 0.5398, 0.8231], ["O", 0.6421, 0.6712, 0.6401], ["Mg", 0.3056, 0.8191, 0.7914], ["O", 0.2731, 0.9931, 0.1754], ["O", 0.1994, 0.0099, 0.4556], ["O", 0.8493, 0.4043, 0.8932], ["Mg", 0.8264, 0.0846, 0.7902], ["Mg", 0.8433, 0.1079, 0.0297], ["O", 0.7872, 0.2292, 0.411], ["Mg", 0.0224, 0.2009, 0.6694], ["O", 0.2903, 0.7575, 0.2286], ["O", 0.0867, 0.8251, 0.0311], ["Mg", 0.9948, 0.3106, 0.9132], ["O", 0.1595, 0.0768, 0.7646], ["Sc", 0.3533, 0.0723, 0.4982], ["Mg", 0.7141, 0.1412, 0.2791], ["Sc", 0.5108, 0.9029, 0.9527], ["Mg", 0.0532, 0.9926, 0.1607], ["Sc", 0.9286, 0.8905, 0.6566], ["Sc", 0.0615, 0.0113, 0.8978], ["O", 0.8536, 0.2159, 0.6789], ["Mg", 0.7962, 0.563, 0.2591], ["O", 0.5778, 0.3108, 0.7631], ["O", 0.502, 0.8523, 0.137], ["Mg", 0.5091, 0.2643, 0.4002], ["Mg", 0.4811, 0.2409, 0.1515], ["O", 0.3259, 0.6645, 0.6874], ["O", 0.7331, 0.9813, 0.3579], ["O", 0.5481, 0.1348, 0.2818], ["Mg", 0.7924, 0.3951, 0.4634], ["O", 0.8013, 0.2199, 0.1523], ["O", 0.5307, 0.134, 0.535], ["O", 0.086, 0.8296, 0.6884], ["O", 0.1711, 0.7005, 0.4694], ["O", 0.1336, 0.0938, 0.0331], ["Mg", 0.8414, 0.9005, 0.2517]]}, "run_times": ["r²SCAN and HSE06 on the channel's crystal in our DFT code (4 atoms): 11 s on 16 vCPUs (Intel Xeon).", "melt, quench and vibrations of the glass with PET-MAD, 6 runs (126 atoms): 2,825 to 3,053 s each on 4 vCPUs (AMD EPYC).", "r²SCAN relaxation of the glass in our DFT code, 6 runs (126 atoms): 140 to 353 s each on 16 vCPUs (AMD EPYC, Intel Xeon).", "levels of the glass in our DFT code, once with HSE06 and twice with dielectric-dependent PBE0, 6 runs (126 atoms): 405 to 973 s each on 16 vCPUs (AMD EPYC, Intel Xeon).", "melt and quench of the insulator on the channel with PET-MAD, 10 runs (303 atoms): 1,013 to 1,611 s each on 16 vCPUs (AMD EPYC, Intel Xeon).", "r²SCAN relaxation of the stack in our DFT code, 10 runs (393 atoms): 313 to 518 s each on 16 vCPUs (AMD EPYC, Intel Xeon)."]}